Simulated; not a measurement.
{"formula": "Rb2Al2O(PO4)2", "space_group": "P-1", "property": "elastic stiffness", "method": {"name": "r²SCAN, from the stresses under strains of about 1% with the atoms relaxed, at 0 K", "program": "dft", "known_error": "In our tests of r²SCAN on semiconductors and insulators without moments, the bulk modulus was typically 6% from the measured one (167 crystals), and the shear modulus 4%, mostly too high (57)."}, "notes": ["The constants are the independent ones, in Voigt's notation, with x along a and y in the plane of a and b.", "The first three moduli are a polycrystal's, as Hill's means of Reuss's and Voigt's bounds, and they give the sound speeds and the Debye temperature. The hydrostatic bulk modulus is a single crystal's, in the limit of zero pressure. The minimum conductivity is Cahill's estimate of what vibrations alone would carry in the same solid fully disordered, at high temperature, and isn't the crystal's.", "An elastically stable crystal can still have unstable vibrations.", "The remaining notes are on the crystal's structure and ground state.", "The gap in r²SCAN is typically 20 to 30% too narrow, by our tests."], "structure": {"cell": {"a": 4.858, "b": 7.076, "c": 7.688, "alpha": 97.11, "beta": 107.3, "gamma": 108.62}, "sites": [["Rb", "2i", 0.2138, 0.8061, 0.6511], ["Al", "2i", 0.1642, 0.2383, 0.9721], ["P", "2i", 0.3832, 0.6564, 0.2369], ["O", "1a", 0, 0, 0], ["O", "2i", 0.0701, 0.6866, 0.2063], ["O", "2i", 0.3027, 0.4208, 0.1882], ["O", "2i", 0.3947, 0.2393, 0.5675], ["O", "2i", 0.5058, 0.7464, 0.087]], "relaxed_in": "r²SCAN", "starting_structure": "a calculated one from the Open Quantum Materials Database"}, "values": {"bulk_modulus_GPa": 29.8, "shear_modulus_GPa": 20.1, "young_modulus_GPa": 49.3, "poisson_ratio": 0.22, "elastically_stable": true, "elastic_constants_GPa": {"C11": 75.4, "C12": 5.5, "C13": 16.7, "C22": 102, "C23": 13.7, "C33": 36.9, "C44": 16.3, "C55": 18.9, "C66": 20.4, "C14": 0.1, "C15": -0.4, "C16": 1.4, "C24": 10.5, "C25": -5.5, "C26": 15.5, "C34": -1.1, "C35": 1.2, "C36": -4.3, "C45": -1.3, "C46": -0.8, "C56": -0.8}, "density_g_per_cm3": 3.08, "hydrostatic_bulk_modulus_GPa": 27.8, "bulk_modulus_bounds_GPa": [27.8, 31.7], "shear_modulus_bounds_GPa": [17.3, 23.0], "universal_anisotropy_index": 1.8, "bulk_over_shear_modulus": 1.48, "young_moduli_along_x_y_z_GPa": [67.0, 71.9, 28.4], "linear_compressibilities_along_x_y_z_per_TPa": [8.29, 7.38, 20.3], "longitudinal_sound_speed_km_per_s": 4.28, "transverse_sound_speed_km_per_s": 2.55, "mean_sound_speed_km_per_s": 2.83, "debye_temperature_K": 338, "minimum_lattice_thermal_conductivity_W_per_m_K": 0.84}, "ground_state": {"method": "r²SCAN", "program": "dft", "energy_above_hull_meV_per_atom": 11, "magnetic_order": "none"}, "run_times": {"this_property": ["r²SCAN relaxation in a fixed cell for the elastic constants, 13 runs (15 atoms, 90 k-points): from 4 s (2 steps) to 32 s (6 steps) on 16 vCPUs, summing to 3.6 min."]}}